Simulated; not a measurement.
{"formula": "Li2InGaSe4", "space_group": "I-4", "property": "relaxed structure and formation energy", "method": {"name": "r²SCAN+rVV10", "program": "dft"}, "notes": ["A learned potential took the relaxation's first steps, and DFT finished it. No distortion of lower symmetry was looked for, except any that an order of spins or orbitals brings, so the crystal may be unstable against one.", "The hull is built from a list of measured and predicted phases of these elements, in the same method. Most of those were relaxed by a learned potential and then loosely by DFT, which in a few left the potential's cell as it was.", "A label such as Li1 counts that element's sites, in the structure's order.", "The formation energy is relative to bcc Li, fcc In, α-Ga and trigonal Se.", "Our list of phases has no other structure of this formula, so none was compared.", "The gap in r²SCAN+rVV10 is typically 20 to 30% too narrow, by our tests."], "values": {"formation_energy_eV_per_atom": -1.033, "energy_above_hull_meV_per_atom": 1, "cohesive_energy_eV_per_atom": 3.5, "band_gap_eV": 2.39, "gap_is_direct": true, "least_direct_gap_eV": 2.39, "density_g_per_cm3": 4.38, "volume_Å3_per_atom": 24.4, "magnetic_order": "none", "dimensions_of_bonding": 3, "is_polar": false, "nearest_neighbours_Å": {"Ga–Se": 2.41, "Li–Se": 2.51, "In–Se": 2.59}, "neighbours": {"Li1": "4 Se at 2.51 Å [LiSe₄ tetrahedron]", "Li2": "4 Se at 2.55 Å [LiSe₄ tetrahedron, angles 106 to 117°]", "In": "4 Se at 2.59 Å [InSe₄ tetrahedron]", "Ga": "4 Se at 2.41 Å [GaSe₄ tetrahedron]", "Se": "1 Ga at 2.41 Å, 2 Li at 2.51 and 2.55 Å and 1 In at 2.59 Å"}, "lowest_mixture_of_other_formulas": [{"formula": "LiInSe2", "space_group": "I-42d", "share_of_atoms": 0.5, "formation_energy_eV_per_atom": -1.027, "structure_is_from": "the Materials Project"}, {"formula": "LiGaSe2", "space_group": "I-42d", "share_of_atoms": 0.5, "formation_energy_eV_per_atom": -1.042, "structure_is_by_analogy": true}], "energy_above_that_mixture_meV_per_atom": 1}, "structure": {"cell": {"a": 5.896, "c": 11.23}, "sites": [["Li", "2a", 0, 0, 0], ["Li", "2c", 0, 0.5, 0.25], ["In", "2b", 0, 0, 0.5], ["Ga", "2d", 0, 0.5, 0.75], ["Se", "8g", 0.2344, 0.2542, 0.8692]], "relaxed_in": "r²SCAN+rVV10", "before_relaxation": {"source": "a calculated one from the Open Quantum Materials Database", "space_group": "I-4", "cell": {"a": 5.983, "c": 11.361}, "sites": [["Li", "2a", 0, 0, 0], ["Li", "2c", 0, 0.5, 0.25], ["In", "2b", 0, 0, 0.5], ["Ga", "2d", 0, 0.5, 0.75], ["Se", "8g", 0.2347, 0.2538, 0.8693]]}}, "notes_on_the_results": {"notes": ["Through its 4 Se, each Li shares corners with 4 Li (Li–Se–Li 107°), 4 In and 4 Ga. Through its 4 Se, In shares corners with 8 Li and 4 Ga. Through its 4 Se, Ga shares corners with 8 Li and 4 In.", "The LiGaSe₂ in the mixture lies 2 meV per atom below a measured form, which is in space group Pna2_1 (COD 1531591).", "No moments survive from a start with parallel spins.", "The band gap is direct, at Γ."], "on_the_method": {"known_error": "On compounds with a large volume per atom in our tests, it missed measured formation enthalpies by 0.06 eV per atom and volumes by 1.7% on average. Its competing phases and elements may have used any of our builds. Put on one zero, their energies agreed within 0.13 meV per atom in nine of ten, but about one magnetic run in fifty ended in another state."}}, "run_times": {"relaxation_and_ground_state": ["The learned potential PET-MAD, first guess at the structure, which DFT may not use (8 atoms): 12 s on 4 vCPUs (Intel Xeon).", "r²SCAN+rVV10 single point, 2 runs (8 atoms): 16 s (4×4×4 k-mesh, spin-polarised) and 21 s (200 k-points) on 4 vCPUs (Intel Xeon).", "r²SCAN+rVV10 relaxation (8 atoms, 4×4×4 k-mesh, 5 steps): 17 s on 4 vCPUs (Intel Xeon).", "r²SCAN+rVV10 single point with band energies, 2 runs (8 atoms, 4×4×4 k-mesh): 12 s (bands at 3 k-points) and 30 s (bands at 62 k-points) on 4 vCPUs (Intel Xeon).", "Together these used 7.2 vCPU-minutes."]}}